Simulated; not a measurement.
{"formula": "LiTe3", "space_group": "P-3c1", "property": "relaxed structure and formation energy", "method": {"name": "r²SCAN+rVV10", "program": "dft"}, "notes": ["DFT took every step of the relaxation. No distortion of lower symmetry was looked for, except any that an order of spins or orbitals brings, so the crystal may be unstable against one.", "The values with spin–orbit coupling rest on a further run, with no atom moved. All the others leave it out.", "The hull is built from a list of measured and predicted phases of these elements, in the same method. Most of those were relaxed by a learned potential and then loosely by DFT, which in a few left the potential's cell as it was.", "A label such as Li1 counts that element's sites, in the structure's order.", "The formation energy is relative to bcc Li and trigonal Te."], "caution": "Some of these results are doubtful; see the notes after them.", "values": {"formation_energy_eV_per_atom": -0.443, "energy_above_hull_meV_per_atom": 0, "cohesive_energy_eV_per_atom": 2.73, "band_gap_eV": 0.37, "density_g_per_cm3": 5.56, "volume_Å3_per_atom": 29.11, "magnetic_order": "none", "formation_energy_with_spin_orbit_eV_per_atom": -0.438, "band_gap_with_spin_orbit_eV": 0.35, "dimensions_of_bonding": 3, "is_polar": false, "nearest_neighbours_Å": {"Te–Te": 2.86, "Li–Te": 3.05}, "neighbours": {"Li1, Li2, Li3 and Li4": "6 Te at 3.05 to 3.11 Å [LiTe₆ octahedron, angles 87 to 95°]", "Te1 and Te4": "4 Te at 2.92 to 3.24 Å and 2 Li at 3.05 to 3.09 Å", "Te2": "4 Te (2 at 2.86 and 2 at 3.33 Å) and 2 Li at 3.11 Å", "Te3": "4 Te at 2.86 to 3.33 Å and 2 Li at 3.07 and 3.11 Å"}, "lowest_mixture_of_other_formulas": [{"formula": "Te", "share_of_atoms": 0.625}, {"formula": "Li2Te", "space_group": "Fm-3m", "share_of_atoms": 0.375, "formation_energy_eV_per_atom": -1.178, "structure_is_from": "the Materials Project"}], "energy_above_that_mixture_meV_per_atom": -1}, "measured": ["Measured at an unlisted temperature: a = 8.714 Å and c = 21.345 Å (Valentine et al., Acta Crystallographica B 33, 1389, 1977; COD 2106219). The relaxed volume is 0.5% smaller. In the measured cell, the relaxed fractional coordinates put every atom within 0.05 Å of its measured place.", "Measured: density 5.53 g/cm³ (trigonal, X-ray density).", "Measured: volume 29.25 Å³/atom (diffraction)."], "structure": {"cell": {"a": 8.698, "c": 21.323}, "sites": [["Li", "2a", 0, 0, 0.25], ["Li", "2b", 0, 0, 0], ["Li", "4d", "1/3", "2/3", 0.0813], ["Li", "4d", "1/3", "2/3", 0.3352], ["Te", "6e", 0.5, 0, 0], ["Te", "6f", 0.479, 0, 0.25], ["Te", "12g", 0.1481, 0.3309, 0.1659], ["Te", "12g", 0.159, 0.3358, 0.4172]], "relaxed_in": "r²SCAN+rVV10", "before_relaxation": {"source": "a measured one from the Crystallography Open Database", "space_group": "P-3c1", "cell": {"a": 8.714, "c": 21.345}, "sites": [["Li", "2a", 0, 0, 0.25], ["Li", "2b", 0, 0, 0], ["Li", "4d", "1/3", "2/3", 0.0833], ["Li", "4d", "1/3", "2/3", 0.3333], ["Te", "6e", 0.5, 0, 0], ["Te", "6f", 0.4799, 0, 0.25], ["Te", "12g", 0.149, 0.3333, 0.1667], ["Te", "12g", 0.1562, 0.3333, 0.4167]]}}, "notes_on_the_results": {"notes": ["On the k-mesh that was tried first, this structure relaxes to a higher symmetry, Im-3m. It was relaxed on a denser one, where it keeps its distortion and lies below that form. The first mesh puts that form's energy far too low, and even on dense ones it varies by a few meV per atom.", "Through its 6 Te, each Li shares corners with 6 Li (Li–Te–Li 173 to 180°).", "Another structure of this formula, in space group Im-3m, lies 8 meV per atom above the crystal.", "No moments survive from a start with parallel spins.", "Whether the band gap is direct is left open, since the calculated cell is nearly 12 copies of a smaller one, whose bands it folds together.", "In r²SCAN+rVV10, a gap as narrow as this crystal's is often half the real one, or less."], "on_the_method": {"known_error": "On compounds with a large volume per atom in our tests, it missed measured formation enthalpies by 0.06 eV per atom and volumes by 1.7% on average. Its competing phases and elements may have used any of our builds. Put on one zero, their energies agreed within 0.13 meV per atom in nine of ten, but about one magnetic run in fifty ended in another state."}}, "run_times": {"relaxation_and_ground_state": ["The learned potential PET-MAD, first guess at the structure, which DFT may not use (48 atoms): 10 s on 4 vCPUs (Intel Xeon).", "r²SCAN+rVV10 single point (48 atoms, 9 k-points, spin-polarised): 21 s on 16 vCPUs (AMD EPYC).", "r²SCAN+rVV10 single point, 2 runs (4 atoms): 5 s (7×7×7 k-mesh) and 10 s (13×13×13 k-mesh) on 4 vCPUs (AMD EPYC).", "r²SCAN+rVV10 relaxation, 2 runs (48 atoms, 36 k-points): 22 s (2 steps) and 51 s (8 steps) on 16 vCPUs (AMD EPYC).", "r²SCAN+rVV10 single point with band energies, 2 runs (48 atoms, 36 k-points, bands at 33 k-points): 49 to 53 s each on 16 vCPUs (AMD EPYC).", "r²SCAN+rVV10 relaxation, 4 runs (48 atoms): from 52 s (72 k-points, 2 steps) to 3.1 min (72 k-points, 9 steps) on 16 vCPUs (Intel Xeon), summing to 7.8 min.", "r²SCAN+rVV10 relaxation (4 atoms, 5×5×5 k-mesh, 3 steps): 5 s on 4 vCPUs (Intel Xeon).", "r²SCAN+rVV10 single point, 2 runs (48 atoms, 243 k-points): 63 to 70 s each on 16 vCPUs (Intel Xeon).", "r²SCAN+rVV10 single point, 5 runs: from 4 s (4 atoms, 5×5×5 k-mesh, spin-polarised) to 36 s (48 atoms, 9 k-points) on 4 vCPUs (Intel Xeon), summing to 62 s.", "r²SCAN+rVV10 single point with band energies, 5 runs (48 atoms, 36 k-points): from 2.0 min to 4.7 min (both of those: bands at 16 k-points) on 4 vCPUs (Intel Xeon), summing to 15 min.", "r²SCAN+rVV10 single point with band energies (48 atoms, 36 k-points, bands at 25 k-points): 73 s on 16 vCPUs (Intel Xeon).", "r²SCAN+rVV10+SOC single point with band energies (48 atoms, 9 k-points, bands at 9 k-points): 81 s on 16 vCPUs (Intel Xeon).", "Together these used 5.3 vCPU-hours."]}}